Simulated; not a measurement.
{"formula": "Y3FePd12", "space_group": "P4/mmm", "property": "orbital make-up of the electronic states", "method": {"name": "r²SCAN, with Löwdin's projections of the states", "program": "our DFT code", "known_error": "In our tests on 61 crystals, our DFT code and VASP agreed within 0.05 eV on a centre and 1 point on a share nine times in ten, but another choice of orbitals often changes a share by 10 to 60% of itself, and typically moves a centre by 0.1 eV, or by 0.3 for an early metal's d and 0.7 for a metal's p."}, "notes": ["Our DFT code projects the states on free atoms' orbitals, made orthogonal by Löwdin's method, and our own script averages over energy, so counts and shares are approximate.", "A shell's centre is the mean energy of the middle 80% of its filled states, over all its element's atoms, and its marks are the means around their 10% and 90% points. Its count includes its share of the bonds, so a formally empty shell has one too.", "Energies are from the Fermi level, and states are counted down to −12 eV, or −17 for Y 4d. A shell may have gaps between its marks, so its centre is a mean and needn't be a level. Weight in a distant band can pull a mark far out, and the centre too.", "Densities of states are of both spins, and are converged to about 5%, except beside narrow peaks and in dips. Those at the Fermi level are averaged over about 0.1 eV, so beside a steep edge they take in its tail.", "The rest of the states lies in shells that aren't named, such as most elements' outer s, or in no orbital, as between the atoms. Most metals' empty p shells aren't projected on, so their neighbours' counts and shares take in part of that weight.", "The d shell of Y is wide enough to take in part of the neighbours' states, so its weight in the filled states and at the Fermi level can be too high.", "The remaining notes are on the crystal's structure and ground state.", "r²SCAN puts the magnetic metals Cr, Fe and Co too low in energy beside many of their compounds, so one that has been made can seem unstable, most of all where that element is among its competing phases.", "r²SCAN can give a metal moments that are too large, or that the real one lacks, and can choose the wrong order."], "caution": "The crystal's structure or ground state is in some doubt; see the notes after the results.", "structure": {"cell": {"a": 4.056, "c": 16.033}, "sites": [["Y", "1a", 0, 0, 0], ["Y", "2g", 0, 0, 0.2578], ["Fe", "1b", 0, 0, 0.5], ["Pd", "1c", 0.5, 0.5, 0], ["Pd", "1d", 0.5, 0.5, 0.5], ["Pd", "2h", 0.5, 0.5, 0.2581], ["Pd", "4i", 0, 0.5, 0.1291], ["Pd", "4i", 0, 0.5, 0.3885]], "relaxed_in": "r²SCAN", "starting_structure": "a calculated one from the Alexandria database"}, "values": {"filled_shells": {"Y 4d": {"electrons_per_atom": 2.0, "centre_eV": -2.79, "lower_mark_eV": -4.4, "upper_mark_eV": -0.5}, "Fe 3d": {"electrons_per_atom": 6.3, "centre_eV": -4.08, "lower_mark_eV": -5.3, "upper_mark_eV": -1.2}, "Pd 4d": {"electrons_per_atom": 9.3, "centre_eV": -2.64, "lower_mark_eV": -4.3, "upper_mark_eV": -1.0}}, "states_at_the_fermi_level_per_eV_per_atom": 0.49, "mean_states_per_eV_per_atom_in_ranges_from_the_fermi_level": {"−1.5 to 0 eV": 1.07, "−0.3 to 0 eV": 0.68, "0 to 0.3 eV": 0.32, "0 to 1.5 eV": 0.35}, "shares_at_the_fermi_level_percent": {"Pd 4d": 53, "Y 4d": 14, "Fe 3d": 7, "the rest": 26}, "states_at_the_fermi_level_per_eV_per_atom_of_its_element": {"Y 4d": 0.37, "Fe 3d": 0.56, "Pd 4d": 0.34}}, "ground_state": {"method": "r²SCAN", "program": "our DFT code", "energy_above_hull_meV_per_atom": 19, "magnetic_order": "antiferromagnetic", "kind_of_order_is_decided_in_this_method": false}, "notes_on_the_results": {"notes": ["Within 1.5 eV of the Fermi level the density of states, per eV and atom and averaged over about 0.1 eV, is highest (1.87) at the lower end of that range. Within 1.5 eV of the Fermi level it is lowest (0.16) at the upper end of that range.", "The remaining notes are on the crystal's structure and ground state.", "The magnetic order is undecided, since the lowest states are too close to rank with confidence."]}, "run_times": {"this_property": ["Our DFT code, r²SCAN single point with density of states (32 atoms, 243 k-points, 768-point k-mesh for the density of states, spin-polarised): 6.5 min on 16 vCPUs (AMD EPYC)."]}}